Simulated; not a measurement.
{"material": "amorphous C₅₀Si₃₃N₁₇ at 2.460 g/cm³", "nominal_atomic_percent": {"C": 50.0, "N": 17.0, "Si": 33.0}, "how_its_cells_were_made": "Learned potentials (NEPs) cooled 6 melts of about 100 atoms (starting temperature 3700 to 4200 K) at 8.2 to 33 K/ps, at the stated density. Of several coolings of each, the amorphous one of lowest energy was annealed by the learned potential PET-MAD. The amorphous ones were 6 from NEP89. VASP, in r²SCAN+rVV10 without spin, then relaxed each glass's atoms at 0 K. Springs hindered gas molecules from forming while it was hot. The density is an input. So fast a quench leaves far more dangling bonds than a real film has, and the composition may really crystallise or unmix.", "cells": 6, "density": {"method": "It's an input.", "g_per_cm3": 2.46}, "pressure": {"method": "The static pressure at that density, in r²SCAN+rVV10 by our DFT code.", "known_error": "It was within 1.5 GPa of VASP's in 19 films. It depends on the quench, and isn't a prediction of a deposited film's stress.", "gpa": -3.6}, "thermal_conductivity": {"method": "Calculated by the harmonic theory of Allen and Feldman, in r²SCAN+rVV10 without spin, by our plane-wave PAW DFT code. That relaxed each cell's atoms again at its volume, to 0.003 eV/Å, and found its force constants by perturbation theory, at 500 eV and the k-point (¼, ¼, ¼). They were interpolated to 4×4×4 wavevectors, with the long-ranged forces of the Born charges. Those forces are left out in cells 1, 2, 3, 4 and 6, where the filled and empty levels at that k-point, which may be a defect's, lie within 0.5 eV, and the levels there are smeared by 0.05 eV. A mode's diffusivity sums its couplings to the others by the heat flux, and we gave that sum's delta function a Gaussian's standard deviation of 1.7 to 2 meV, which is four spacings of the lower half of the modes. The modes have Bose–Einstein statistics, and the structure is frozen at every temperature. Anharmonicity, the long free paths of sound waves, any electrons' heat and a film's interfaces are left out.", "known_error": "It failed its check, and can read far too low. For 17 films of silicon nitride, silicon and carbon at room temperature, it gave a median 0.7 of the measured value, and 0.4 to 1.0 for eight in ten. It told them apart no better than one constant does. Hydrogenated silicon came out at a third of the measured value, and a bulk diamond-like carbon at under a tenth. Three carbon films read 0.8 to 1.5 at room temperature, and 0.4 to 0.9 at 100 K.", "numerical_tests": "In tests on ten networks' cells, more k-points moved the value at 300 K by 1% or less, and the Born charges' forces by up to 3%. Twice the atoms raised silicon's by 11%. VASP's force constants, with our own sum, agreed within about 1% in one cell.", "cautions": ["Some of these results are doubtful; see the notes after them."], "at_300_k_w_per_m_k": 1.16, "its_standard_error_over_the_cells": 0.01, "by_cell_at_300_k_w_per_m_k": {"1": 1.15, "2": 1.21, "3": 1.15, "4": 1.12, "5": 1.16, "6": 1.15}, "thermal_diffusivity_at_300_k_mm2_per_s": 0.613, "by_temperature_w_per_m_k": {"100 K": 0.455, "150 K": 0.726, "200 K": 0.924, "250 K": 1.06, "300 K": 1.16, "400 K": 1.28, "500 K": 1.35, "600 K": 1.39}, "notes_on_the_results": {"cautions": ["In every cell, halving or doubling the Gaussian changes the value at 100 K by 16 to 20%."]}}, "minimum_thermal_conductivity": {"method": "Cahill and Pohl's formula, for comparison, with the speeds of sound from Voigt's averages of VASP's r²SCAN+rVV10 elastic constants. For those a learned potential proposed how the ions follow a strain.", "known_error": "For 17 films, the value at 300 K was a median 0.75 of the measured one, and 0.55 to 1.5 for eight in ten. It told them apart no better than one constant does.", "longitudinal_and_transverse_speeds_km_per_s": [9.71, 5.6], "at_300_k_w_per_m_k": 1.5, "at_high_temperature_w_per_m_k": 2.2}, "thermodynamics": {"method": "Our harmonic sums over the same r²SCAN+rVV10 modes of our DFT code, at constant volume.", "known_error": "They weren't checked against measurements. They leave out anharmonicity, expansion, the glass transition and the configurational entropy.", "heat_capacity_j_per_g_k": {"100 K": 0.181, "150 K": 0.351, "200 K": 0.511, "250 K": 0.651, "300 K": 0.768, "400 K": 0.946, "500 K": 1.07, "600 K": 1.15}, "vibrational_entropy_at_300_k_j_per_k_and_mole_of_atoms": 10.0, "zero_point_energy_mev_per_atom": 116.0}, "vibrations": {"method": "Our sums over the same harmonic r²SCAN+rVV10 modes and Allen–Feldman diffusivities of our DFT code, with the cells pooled. A participation ratio is 1 where all atoms share a mode's energy equally.", "known_error": "They weren't checked against measurements. In four cells of various glasses, VASP's wavenumbers agreed within about 5 cm⁻¹ (root mean square). So small a cell describes the lowest band poorly, and overstates a localised mode's participation ratio.", "columns": ["per cent of the modes", "their mean diffusivity in mm²/s", "per cent of the conductivity at 300 K", "their mean participation ratio at Γ", "per cent of the infrared intensity at Γ, by the Born charges of cell 5"], "by_wavenumber_per_cm": {"0 to 200": [7.7, 1.303, 29.2, 0.4, 0.7], "200 to 400": [24.1, 0.76, 46.1, 0.46, 5.6], "400 to 600": [22.5, 0.455, 19.9, 0.43, 13.6], "600 to 800": [17.4, 0.157, 3.7, 0.25, 30.6], "800 to 1000": [14.9, 0.086, 1.0, 0.14, 36.9], "1000 to 1200": [5.6, 0.031, 0.1, 0.07, 5.8], "1200 to 1400": [3.9, 0.015, 0.0, 0.05, 3.4], "1400 to 1600": [3.0, 0.007, 0.0, 0.04, 1.2], "1600 to 1800": [0.4, 0.001, 0.0, 0.02, 1.0], "1800 to 2000": [0.3, 0.0, 0.0, 0.02, 0.2], "2000 to 2200": [0.3, 0.0, 0.0, 0.02, 0.9], "2200 to 2400": [0.1, 0.0, 0.0, 0.02, 0.0]}}, "run_times": ["r²SCAN+rVV10 relaxation, perturbation theory and Allen–Feldman sums in our DFT code, 5 runs (96 to 104 atoms): 389 to 526 s each on 16 vCPUs (AMD EPYC).", "r²SCAN+rVV10 relaxation, perturbation theory with a field and Allen–Feldman sums in our DFT code (96 atoms): 515 s on 16 vCPUs (AMD EPYC)."]}